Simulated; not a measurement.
{"formula": "Tl3Ce3NpSe8", "space_group": "R-3m", "property": "relaxed structure and formation energy", "method": {"name": "r²SCAN+rVV10", "program": "dft", "known_error": "On compounds of Pa to Cm in our tests, with or without rVV10, it missed over 50 measured formation enthalpies by 0.07 to 0.08 eV per atom and 147 volumes by 2.2% on average."}, "notes": ["A learned potential took the relaxation's first steps, and DFT finished it. No distortion of lower symmetry was looked for, except any that an order of spins or orbitals brings, so the crystal may be unstable against one.", "The values with spin–orbit coupling rest on a further run, with no atom moved and the spins started along c. All the others leave it out. With Pa to Cm we haven't tested the coupling's effect on the formation energy against measurement, and it can differ much between functionals and between programs.", "The hull is built from a list of measured and predicted phases of these elements, in the same method. Most of those were relaxed by a learned potential and then loosely by DFT, which in a few left the potential's cell as it was.", "In our tests the cohesive energies of Th to Cm missed by up to 1 eV per atom.", "Without spin–orbit coupling, which lowers free atoms of Tl, Pb, Bi and Po, the cohesive energy is too high.", "A label such as Se1 counts that element's sites, in the structure's order.", "The formation energy is relative to hcp Tl, fcc Ce, α-Np and trigonal Se.", "Our list of phases has no other structure of this formula, so none was compared.", "r²SCAN leaves the 4f electron of trivalent Ce at the Fermi level, which can make an insulator a metal. A partly filled 4f shell has several states in r²SCAN, and a calculation can end in one that is up to 0.1 eV per atom above the lowest.", "A partly filled 5f shell has several states in r²SCAN, and a calculation can end in one that is up to 0.1 eV per atom above the lowest, with another gap and another ranking of the magnetic orders.", "The moments on neptunium are the spins alone, without the orbital moment, which opposes the spin and is usually as large or larger. The real moments on neptunium, and their order, may be quite different, or they may vanish.", "Neptunium has no stable isotope, so this crystal is radioactive.", "r²SCAN+rVV10 can choose the wrong magnetic order, or give one to a crystal that really has none.", "The moment on Ce is the spin alone, without the orbital moment, which opposes the spin and is usually larger."], "structure": {"cell": {"a": 8.588, "c": 22.879}, "sites": [["Tl", "9d", 0.5, 0, 0.5], ["Ce", "9e", 0.5, 0, 0], ["Np", "3a", 0, 0, 0], ["Se", "6c", 0, 0, 0.2625], ["Se", "18h", 0.1599, 0.8401, 0.0686]], "relaxed_in": "r²SCAN+rVV10", "before_relaxation": {"source": "a calculated one from the Alexandria database", "space_group": "R-3m", "cell": {"a": 8.578, "c": 23.232}, "sites": [["Tl", "9d", 0.5, 0, 0.5], ["Ce", "9e", 0.5, 0, 0], ["Np", "3a", 0, 0, 0], ["Se", "6c", 0, 0, 0.2638], ["Se", "18h", 0.1642, 0.8358, 0.0673]]}}, "values": {"formation_energy_eV_per_atom": -1.564, "energy_above_hull_meV_per_atom": 32, "cohesive_energy_eV_per_atom": 4.67, "band_gap_eV": 0.16, "gap_is_direct": true, "least_direct_gap_eV": 0.16, "density_g_per_cm3": 6.49, "volume_Å3_per_atom": 32.47, "magnetic_order": "ferromagnetic", "kind_of_order_is_decided_in_this_method": true, "net_moment_μB_per_formula_unit": 6.0, "formation_energy_with_spin_orbit_eV_per_atom": -1.53, "band_gap_with_spin_orbit_eV": 0.13, "dimensions_of_bonding": 3, "is_polar": false, "nearest_neighbours_Å": {"Np–Se": 2.85, "Ce–Se": 2.96, "Tl–Se": 3.31}, "neighbours": {"Tl": "6 Se at 3.31 Å [TlSe₆ octahedron, angles 77 to 103°]", "Ce": "6 Se (2 at 2.96 and 4 at 2.98 Å) [CeSe₆ octahedron, angles 83 to 97°]", "Np": "6 Se at 2.85 Å [NpSe₆ octahedron]", "Se1": "3 Ce at 2.96 Å and 3 Tl at 3.31 Å", "Se2": "1 Np at 2.85 Å, 2 Ce at 2.98 Å and 2 Tl at 3.31 Å"}, "lowest_mixture_of_other_formulas": [{"formula": "TlCeSe2", "space_group": "R-3m", "share_of_atoms": 0.444, "formation_energy_eV_per_atom": -1.577, "structure_is_by_analogy": true}, {"formula": "Ce2NpSe5", "space_group": "Pnma", "share_of_atoms": 0.356, "formation_energy_eV_per_atom": -2.023, "structure_is_by_analogy": true}, {"formula": "Tl4NpSe4", "space_group": "C2/m", "share_of_atoms": 0.2, "formation_energy_eV_per_atom": -0.881, "structure_is_from": "Alexandria"}], "energy_above_that_mixture_meV_per_atom": 32}, "notes_on_the_results": {"notes": ["Through its 6 Se, Tl shares edges with 4 Tl, 4 Ce and 2 Np, and corners with 6 Ce. Through its 6 Se, Ce shares edges with 4 Tl, 4 Ce and 2 Np, and corners with 6 Tl. Through its 6 Se, Np shares edges with 6 Tl and 6 Ce.", "The band gap is direct, at the zone-boundary point k = (0.5, 0, 0.5). Both edges of the gap belong to the majority spin. The valence bands are as high at the zone-boundary point k = (0, 0.5, 1), to within 0.01 eV. r²SCAN puts the filled 5f levels of neptunium too high and the empty ones too low, so the real gap may be much wider than r²SCAN's. Here k is in the reciprocal axes of the conventional cell.", "Spin–orbit coupling changes the gap by at most a third, and on average narrows the direct gaps by under a third of the least one, so the bands are taken not to be inverted by it."]}, "run_times": {"relaxation_and_ground_state": ["The learned potential PET-OMat, first guess at the structure, which DFT may not use (15 atoms): 9 s on 4 vCPUs (Intel Xeon).", "r²SCAN+rVV10 single point (15 atoms, 25 k-points, spin-polarised): 5.6 min on 4 vCPUs (Intel Xeon).", "r²SCAN+rVV10 single point, 11 runs (spin-polarised, light settings): from 45 s (15 atoms, 50 k-points) to 6.2 min (15 atoms, 100 k-points) on 16 vCPUs, summing to 29 min.", "r²SCAN+rVV10 single point (15 atoms, 6×6×6 k-mesh, spin-polarised): 44 min on 32 vCPUs (Intel Xeon).", "r²SCAN+rVV10 relaxation, 6 runs (15 atoms, spin-polarised): from 4.0 min (108 k-points, 2 steps) to 14 min (6×6×6 k-mesh, 6 steps) on 16 vCPUs, summing to 50 min.", "r²SCAN+rVV10 relaxation, 6 runs (15 atoms, spin-polarised): from 11 min (96 k-points, 2 steps) to 2.4 h (192 k-points, 13 steps) on 32 vCPUs (Intel Xeon), summing to 5.8 h.", "r²SCAN+rVV10 relaxation, with its SCF unconverged, 3 runs (15 atoms, spin-polarised): from 2.2 min (96 k-points) to 17 min (192 k-points) on 16 vCPUs, summing to 22 min.", "r²SCAN+rVV10 single point with band energies, 3 runs (15 atoms, spin-polarised): from 83 s (3×3×3 k-mesh, bands at 14 k-points) to 3.2 min (108 k-points, bands at 53 k-points) on 16 vCPUs (Intel Xeon), summing to 6.9 min.", "r²SCAN+rVV10+SOC single point with band energies, 2 runs (15 atoms, 3×3×3 k-mesh): 9.1 min (bands at 14 k-points) and 34 min (with a search for the band edges over many further k-points) on 16 vCPUs (Intel Xeon).", "Together these used 249 vCPU-hours."]}}